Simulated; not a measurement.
{"formula": "NiPtSi2", "space_group": "P2_1/m", "property": "core-level shift in X-ray photoemission", "of": {"line": "Pt 4f", "reference": "platinum, in space group 225"}, "method": {"name": "r²SCAN without spin–orbit coupling, with a core electron lifted to the Fermi level on one atom in a supercell of 32 atoms, and the valence electrons relaxed (ΔSCF). Our own script subtracts the reference crystal's result", "program": "VASP 6.6.1", "known_error": "In our tests on 43 lines of metals it missed the measured shifts by 0.3 eV on average, and Pd's and Pt's in intermetallics were about 0.6 too high."}, "notes": ["A positive shift is a higher binding energy than the reference's. The initial-state part is from the level's depth in the ground state, and the screening part is positive where the hole is screened less well than in the reference. Satellites, vibrations and surfaces are left out.", "The level's depth is from the crystal's own cell, and the screening part from two runs of the supercell with the same settings, with the hole and without. There the hole's atom is a species of its own, and the others may have softer PAW files.", "The reference was calculated at its measured structure."], "structure": {"cell": {"a": 5.298, "b": 3.489, "c": 5.858, "beta": 90.32}, "sites": [["Ni", "2e", 0.0045, 0.25, 0.3078], ["Pt", "2e", 0.5011, 0.25, 0.1994], ["Si", "2e", 0.1608, 0.25, 0.918], ["Si", "2e", 0.7023, 0.25, 0.5812]], "relaxed_in": "r²SCAN", "starting_structure": "an ordered model of a disordered alloy, made by putting other elements into a structure from the Materials Project or the Crystallography Open Database and relaxing it with the learned potential PET-OMat"}, "values": {"binding_energy_from_the_fermi_level_eV": 73.06, "binding_energy_shift_eV": 1.99, "initial_state_part_eV": 1.2, "screening_part_eV": 0.79, "counted_from": "the Fermi level", "reference_counted_from": "the Fermi level"}, "ground_state": {"method": "r²SCAN", "program": "our DFT code", "energy_above_hull_meV_per_atom": 0, "magnetic_order": "none"}, "run_times": {"this_property": ["VASP, r²SCAN ground state with its core levels, 2 runs: 17 s (1 atom, 24×24×24 k-mesh) and 3.4 min (8 atoms, 784 k-points) on 16 vCPUs (AMD EPYC).", "VASP, r²SCAN ΔSCF core-level binding energy from a ground state and a core-hole run, 2 runs: 4.8 min (27 atoms, 4×4×4 k-mesh) and 9.0 min (32 atoms, 60 k-points) on 16 vCPUs (AMD EPYC).", "Together these used 4.7 vCPU-hours.", "Its runs, timed or not, include those on its reference."]}}